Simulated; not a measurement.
{"formula": "BaRuO4", "space_group": "P2_1/c", "property": "surface energy and band edges", "of": {"face": "(0 0 1)", "termination": "O, with O at 0.74 Å and O at 0.84 Å beneath it as cut"}, "method": {"name": "r²SCAN on a slab", "program": "dft"}, "notes": ["The cut parts a slightly buckled plane of atoms, and a face that ends in the whole plane can have very different values.", "The slab is bare and stoichiometric. A learned potential (PET-OMat) chose its cut and starting positions, from which r²SCAN relaxed it.", "The remaining notes are on the crystal's structure and ground state.", "r²SCAN can choose the wrong magnetic order, or give one to a crystal that really has none."], "caution": "Some of these results are doubtful; see the notes after them.", "structure": {"cell": {"a": 7.259, "b": 7.825, "c": 9.084, "beta": 126.69}, "sites": [["Ba", "4e", 0.1707, 0.1571, 0.2771], ["Ru", "4e", 0.3103, 0.6698, 0.1965], ["O", "4e", 0.1079, 0.6602, 0.6124], ["O", "4e", 0.1976, 0.5028, 0.251], ["O", "4e", 0.3222, 0.621, 0.0111], ["O", "4e", 0.4034, 0.2264, 0.1272]], "relaxed_in": "r²SCAN", "starting_structure": "a calculated one from the Alexandria database", "slab": {"atoms": 96, "thickness_A": 14.6, "surface_cell": {"a": 7.83, "b": 14.52, "gamma": 90.0}}}, "values": {"surface_energy_J_per_m2": null, "ionisation_energy_eV": null, "electron_affinity_eV": null}, "ground_state": {"method": "r²SCAN", "program": "dft", "energy_above_hull_meV_per_atom": 2, "magnetic_order": "antiferromagnetic"}, "notes_on_the_results": {"notes": ["More than 3.5 Å below the face, neighbouring atoms move 0.9 Å against each other as the slab relaxes, so it may no longer be a piece of this crystal. So its figures are unreliable, and none is given as a value.", "The cut breaks 10.6 Ba–O (2.72 to 2.84 Å) bonds per nm², besides 3.5 Ba–O (3.39 Å) contacts, for the two new faces together.", "The remaining notes are on the crystal's structure and ground state.", "Without a U, the gap in r²SCAN of a compound with moments on an open d shell can be several times too narrow.", "The ground state leaves out spin–orbit coupling, which is strong on Ru, and can change or remove the moments, and with them the order and any gap."], "on_the_method": {"known_error": "None applies, since it gives no value."}}, "run_times": {"this_property": ["The learned potential PET-OMat, first guess at the structure, which DFT may not use (48 atoms): 15 s on 4 vCPUs (AMD EPYC).", "The learned potential PET-OMat, screening and relaxations of candidate slabs, 4 runs: from 4.0 min (at most 96 atoms, 1 face) to 15 min (at most 200 atoms, 9 faces) on 16 vCPUs, summing to 36 min.", "r²SCAN relaxation in a fixed cell, 7 runs (spin-polarised, cell with vacuum): from 2.5 min (96 atoms, 4 k-points, 5 steps) to 8.5 min (144 atoms, 6 k-points, 5 steps) on 16 vCPUs (AMD EPYC), summing to 38 min.", "r²SCAN single point, 14 runs (spin-polarised): from 24 s (48 atoms, 20 k-points) to 7.0 min (144 atoms, 8 k-points, cell with vacuum) on 16 vCPUs (AMD EPYC), summing to 33 min.", "r²SCAN single point with band energies, 4 runs (spin-polarised): from 42 s (48 atoms, 12 k-points, bands at 1 k-point) to 14 min (144 atoms, 8 k-points, bands at 14 k-points, cell with vacuum) on 16 vCPUs, summing to 29 min.", "HSE06 single point with band energies (48 atoms, 12 k-points, bands at 2 k-points, spin-polarised): 1.8 min on 32 vCPUs (AMD EPYC).", "HSE06 single point, 3 runs (96 atoms, spin-polarised, cell with vacuum): from 53 min (2 k-points) to 6.1 h (6 k-points) on 32 vCPUs, summing to 9.9 h.", "Together these used 355 vCPU-hours.", "These runs were for 4 cuts of its faces together."]}}